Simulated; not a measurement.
{"formula": "CdGeAs2", "space_group": "I-42d", "property": "point defect", "of": {"defect": "Pm on Cd's site"}, "method": {"name": "HSE06 supercell at one k-point, with the atoms held where r²SCAN+rVV10 left them after a search in PBEsol, and corrected for its size, with the 4f electrons of Pm held in the core, as many as Pm³⁺ has", "program": "VASP 6.6.1, with our DFT code for the band gap and the permittivities, and pydefect 0.10.1 for the correction", "known_error": "This sort of defect wasn't checked systematically, but donors' levels deeper than 0.1 eV were 0.3 eV from measured ones on average, and anion vacancies' 0.5 eV; any level at which the 4f shell of Pm gains or loses an electron is missing, and so is any charge that needs one."}, "notes": ["The 4f electrons of Pm are held in the core, so any band edge, level or trapping that they would bring is left out.", "A shallow level's depth isn't the hybrid's own, since the model takes its mass and permittivity from the study in r²SCAN."], "caution": "Some of these results are doubtful; see the notes after them.", "values": {"host_band_gap_eV": 0.52, "stable_charges": [1, 0], "transition_levels": [{"charges": "+1/0", "above_valence_band_eV": 0.52, "below_conduction_band_eV": 0.0, "kind": "shallow donor"}]}, "structure": {"cell": {"a": 5.957, "c": 11.236}, "sites": [["Cd", "4a", 0, 0, 0], ["Ge", "4b", 0, 0, 0.5], ["As", "8d", 0.2784, 0.25, 0.125]], "relaxed_in": "r²SCAN+rVV10", "starting_structure": "a calculated one from the Materials Project"}, "ground_state": {"method": "r²SCAN+rVV10", "program": "our DFT code", "energy_above_hull_meV_per_atom": 0, "magnetic_order": "none"}, "notes_on_the_results": {"notes": ["Charges from +1 to −3 were calculated, in a supercell of 48 atoms whose images lie 11.0 Å apart. There, at one mean-value k-point, away from Γ, VASP relaxed 18 defect structures with PBEsol, and then, with r²SCAN+rVV10, the best at each charge that the defect held. A relaxation stops, often at its first step in the second functional, once it is predicted to gain under 4 meV more in the first or 8 meV in the second, and that gain is counted. One that runs out of steps may have up to 50 meV left. The size correction (after Kumagai and Oba) uses a static permittivity of 15.2 to 15.7 by axis, from our DFT code's perturbation theory with r²SCAN. That functional gives this crystal a direct gap of only 0.18 eV, so the permittivity is a rough one, from a coarse k-mesh that avoids the points of high symmetry.", "VASP then ran HSE06 on two of the defect's structures and on the perfect cell, with the atoms held. Those are the states that were stable in r²SCAN or might become so, and the hybrid hasn't tested any other charge. The valence-band top is the perfect cell's highest level, moved by r²SCAN's step from its k-point to the true top, and the gap of 0.5 eV is HSE06's by our DFT code.", "As the Fermi level rises through the gap, the defect's charge goes from +1 to 0. (+1/0) is shallow: no deeper state of its electron was found, and a hydrogen-like model with a calculated band mass of 0.055 free-electron masses binds it by under 0.01 eV. No negative state was found to be stable in the gap.", "Counting from the valence-band top, the study from r²SCAN+rVV10's energies, in the same gap, has (+1/0) shallow, under 0.01 eV from the conduction-band bottom by a hydrogen-like model.", "At a charge of +1, it has 4 As at 2.82 Å, where Cd had 4 As at 2.63 Å.", "With so narrow a gap in r²SCAN the bands are far from parabolic, so the band mass is rough, and so is a shallow level's depth. Only the nearest neighbours are listed, so longer bonds may be left out.", "The remaining notes are on the crystal's structure and ground state.", "In r²SCAN+rVV10, a gap as narrow as this crystal's is often half the real one, or less."]}, "run_times": {"this_property": ["Our DFT code, r²SCAN single point, 2 runs (8 atoms): 5 s (75 k-points) and 8 s (200 k-points) on 4 vCPUs (AMD EPYC).", "Our DFT code, r²SCAN single point with band energies, 4 runs (8 atoms): from 6 s (147 k-points, bands at 3 k-points) to 13 s (5×5×5 k-mesh, bands at 4 k-points) on 4 vCPUs (AMD EPYC), summing to 39 s.", "Our DFT code, HSE06 single point (8 atoms, 75 k-points): 23 s on 16 vCPUs (AMD EPYC).", "Our DFT code, HSE06 single point with band energies (8 atoms, 75 k-points, bands at 3 k-points): 57 s on 16 vCPUs (AMD EPYC).", "Our DFT code, r²SCAN DFPT permittivity and Born charges with their ground state (8 atoms, 75 k-points): 13 min on 4 vCPUs (AMD EPYC).", "Our DFT code, r²SCAN DFPT Γ-point phonons with their ground state (8 atoms, 75 k-points): 9.9 min on 16 vCPUs (AMD EPYC).", "pydefect, finite-size charge corrections, 20 runs: 2 to 3 s each on 4 vCPUs, summing to 47 s.", "Its runs, timed or not, include those on the perfect crystal, and the semilocal search for the defect's structures."]}}